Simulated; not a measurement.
{"formula": "Na2HfSi2O7", "space_group": "P-1", "property": "point defect", "of": {"defect": "Hf on Si's site", "site": ["Si", "2i", 0.1867, 0.5606, 0.6643]}, "method": {"name": "r²SCAN supercell at one k-point, searched from several starting structures in PBEsol, relaxed in VASP, given its energies by single points in our DFT code, corrected for its size, and set against HSE06's band edges", "program": "VASP 6.6.1 for the supercells' structures, with our DFT code for their energies, our DFT code for the band edges and the permittivity, and pydefect 0.10.1 for the correction", "known_error": "This sort of defect wasn't checked systematically, but donors' levels deeper than 0.1 eV were 0.4 eV from measured ones on average, and anion vacancies' 0.6 eV, and localised holes were up to 0.8 eV too deep; formation energies were 0.5 eV off for Schottky and Frenkel pairs, nearly all in halides, and a like calculation of neutral oxygen vacancies was 0.8 eV off. All those tests but the oxygen vacancies' had VASP's energies for the supercells, and not our DFT code's. The cells weren't relaxed again in our DFT code, which would usually change the energies only slightly. A capture's relaxation and emission peak are more sensitive to that."}, "notes": ["The remaining notes are on the crystal's structure and ground state.", "The gap in r²SCAN is typically 20 to 30% too narrow, by our tests."], "caution": "Some of these results are doubtful; see the notes after them.", "structure": {"cell": {"a": 5.43, "b": 6.558, "c": 8.839, "alpha": 70.98, "beta": 87.72, "gamma": 86.04}, "sites": [["Na", "2i", 0.2399, 0.3875, 0.1057], ["Na", "2i", 0.2604, 0.1539, 0.5072], ["Hf", "2i", 0.2783, 0.7925, 0.2725], ["Si", "2i", 0.1867, 0.5606, 0.6643], ["Si", "2i", 0.2737, 0.8516, 0.8549], ["O", "2i", 0.0363, 0.0092, 0.7863], ["O", "2i", 0.0978, 0.5062, 0.326], ["O", "2i", 0.2196, 0.6139, 0.8348], ["O", "2i", 0.2167, 0.7804, 0.5138], ["O", "2i", 0.3218, 0.7849, 0.0438], ["O", "2i", 0.3879, 0.3713, 0.6627], ["O", "2i", 0.4738, 0.0701, 0.2463]], "relaxed_in": "r²SCAN", "starting_structure": "a calculated one from the Materials Cloud three-dimensional crystals database, as copied in the data set Massive Atomic Diversity"}, "values": {"host_band_gap_eV": 6.48, "stable_charges": [1, 0, -1, -2], "transition_levels": [{"charges": "+1/0", "above_valence_band_eV": 1.23, "below_conduction_band_eV": 5.25, "kind": "hole localised at the defect"}, {"charges": "0/-1", "above_valence_band_eV": 6.18, "below_conduction_band_eV": 0.29}, {"charges": "-1/-2", "above_valence_band_eV": 6.42, "below_conduction_band_eV": 0.05}], "formation_energy_with_fermi_level_at_valence_band_top_eV": {"+2": null, "+1": 0.68, "0": 1.9, "-1": 8.09, "-2": 14.51}, "formation_energy_with_fermi_level_in_mid_gap_eV": 1.9, "growth_for_these_energies": {"favours_the_defect": "most", "chemical_potentials_from_elements_at_0_K_eV": {"Hf": -1.98, "Si": 0.0}, "in_equilibrium_with": ["solid Na₄Hf₂Si₃O₁₂ from the Materials Project", "solid HfO₂ from the Materials Project"]}, "opposite_growth": {"chemical_potentials_from_elements_at_0_K_eV": {"Hf": -2.69, "Si": 0.0}, "in_equilibrium_with": ["solid Na₂HfSi₄O₁₁ (structure by analogy)", "solid Na₂Si₂O₅ from the Materials Project"], "adds_to_formation_energy_eV": 0.71}, "unpaired_electrons": {"+1": 1, "0": 0, "-1": 1, "-2": 0}, "capture_of_a_carrier": {"charge_before": 1, "captures": "electron", "zero_phonon_line_eV": 5.25, "relaxation_energy_eV": 1.59, "mean_phonon_energy_meV": 59, "huang_rhys_factor": 27.2, "classical_barrier_to_nonradiative_capture_eV": 2.1, "emission_peak_if_radiative_eV": 3.66, "emission_width_at_300_K_eV": 0.8}}, "ground_state": {"method": "r²SCAN", "program": "our DFT code", "energy_above_hull_meV_per_atom": 0, "magnetic_order": "none"}, "notes_on_the_results": {"notes": ["Charges from +2 to −2 were calculated, in a supercell of 96 atoms whose images lie 10.6 Å apart. There, at one mean-value k-point, away from Γ, VASP relaxed 19 defect structures with PBEsol, and then, with r²SCAN, the best at each charge that the defect held. A relaxation stops, often at its first step in the second functional, once it is predicted to gain under 4 meV more in the first or 8 meV in the second, and that gain is counted. One that runs out of steps may have up to 50 meV left. The size correction (after Kumagai and Oba) uses a static permittivity of 8.0 to 12.0 by axis. Of two sites it is on the one that is lowest at a charge of 0, by 0.34 eV in PBEsol. Its other charges were started only there, and on another site its levels may differ.", "Aligned by the mean electrostatic potential, HSE06's valence-band top lies 0.79 eV below r²SCAN's, and its conduction-band bottom 0.27 eV above r²SCAN's, whose gap is 5.41 eV with the supercell's settings. These values leave out spin–orbit coupling, which hardly changes the ground state's gap. Unless it is said below, a deep level stays put while those edges move, so its depth changes by that edge's shift.", "The formation energies and levels are from single points in our DFT code with r²SCAN, at the same k-point, on the structures that VASP relaxed: the perfect cell's and the defect's at charges of +2, +1, 0, −1 and −2, and also as the trapped hole distorts it. The elements' energies are our DFT code's too, as the chemical potentials are. The structures, the spins, the orbitals that decide which states count and the relaxation that follows a capture are VASP's. So are r²SCAN's own gap and band edges above, and the energy by which the perfect crystal traps a carrier, which therefore compares only roughly with the energies here.", "At the level (+1/0) the hole is localised on a single O (one with 2 Hf and 1 Na neighbours). Its energy is taken from the orbital that it empties, in the distorted cell with that orbital filled, since r²SCAN would spread it out, and moves with the valence-band top from r²SCAN to HSE06.", "At a charge of 0, it has 4 O at 1.89 to 1.99 Å, where Si had 4 O at 1.60 to 1.67 Å. At a charge of −1, with one unpaired electron and 77% of the atoms' spin on two Hf, it has 4 O at 1.93 to 2.01 Å, where Si had 4 O at 1.60 to 1.67 Å, and lies 0.3 Å off the site, and one O atom has moved 0.7 Å away from the defect's site. At a charge of −2, it has 4 O at 1.95 to 2.03 Å, where Si had 4 O at 1.60 to 1.67 Å, and lies 0.3 Å off the site, and one O atom has moved 0.9 Å away from the defect's site. At a charge of +1 the defect has the localised hole. 67% of its orbital is on one O, with 12% on another O nearby. The first O's 2 bonds to Hf, of 1.89 to 1.97 Å, lengthen by between 0.11 and 0.16 Å, and its bond to Na, of 2.30 Å, hardly changes. Farther out, one O at 2.87 Å moves most, by 0.41 Å inwards.", "At a charge of +2 it or the atoms near it can rearrange, but the best such structure that was found didn't come out stable: it has 5 O at 1.88 to 2.10 Å, where Si had 4 O at 1.60 to 1.67 Å, and lies 0.8 Å off the site, and one Na atom has moved 1.6 Å away from the defect's site, and two O have formed a bond of 1.51 Å.", "At a charge of +1 the defect can capture an electron from the conduction-band bottom, which frees 5.25 eV. The atoms then move, by 4.8 amu^½ Å in mass-weighted distance, and give 1.59 eV to phonons, so the emission peaks at 3.66 eV. Of that relaxation, 0.44 eV is the correction for the cell's size, mostly for the ions' polarisation beyond it. The motion and its forces are only those within the cell. By the forces that set off that motion, the phonons' mean energy is 59 meV, and so the Huang–Rhys factor is 27. That makes the band 0.72 eV wide at half its height in the cold, and 0.80 eV at 300 K. The two states' parabolas cross 2.1 eV up, which is the classical barrier to capture without light. Any error in HSE06's gap passes into these energies. Stiff modes rule the phonons' mean energy, so the Huang–Rhys factor is a lower bound. This isn't the light of a transition within Hf's own d or f shells, which wasn't calculated. The electron is taken from its band's edge, though by this method it first traps itself in this crystal, by perhaps 0.18 eV, which would lower the zero-phonon line by as much. In our tests in GaN, this method's emission peaks were 0.15 to 0.9 eV too low.", "Where Hf has a partly filled d or f shell, its levels are less sure, since r²SCAN misplaces such a shell. That near the conduction-band bottom, and at so high a charge, (−1/−2) may not lie in the gap at all, given the error of the correction for the cell's size.", "By this method a hole also traps itself in the perfect crystal, by 1.02 eV, so no more than the rest of its depth binds it to the defect.", "O₂ is taken as no richer than at 1000 K and 1 bar, and all else is at 0 K. The supercell's shape and volume were held, and the strain around this Hf reaches its images, so the formation energies may be too high or too low.", "The level (−1/−2) lies inside r²SCAN's own conduction band, and would leave the gap if it moved with that edge to HSE06's. By this method, the last electron at a charge of −1 and −2 is bound hardly more deeply, if at all, than one that traps itself in the perfect crystal, which gains perhaps 0.18 eV with its self-interaction avoided. So it may belong or pass to the host, and those charges may not be stable. Each charge's spin was chosen at a k-point that splits degenerate levels, and in PBEsol unless another came close there, so a higher one may be the true one. An electron that might trap itself beside it wasn't sought. Only the nearest neighbours are listed, so longer bonds may be left out. HSE06 often makes so wide a gap too narrow, by a few tenths of an eV or, in the widest, by over 2 eV, so levels may lie further from one edge or both than is given, and one just inside the true gap may be missed. The edges' error also passes into the formation energies of charged states, and of those with a shallow or localised carrier.", "With two or more holes, this defect may have a lower structure than the search found, since the atoms around it can then bond or move in more ways than were tried. So the values that this is likeliest to change aren't given, and the others are for the structures that were found."]}, "run_times": {"this_property": ["Our DFT code, r²SCAN single point (24 atoms, 45 k-points): 7 s on 16 vCPUs (AMD EPYC).", "Our DFT code, HSE06 single point (24 atoms, 18 k-points): 53 s on 16 vCPUs (AMD EPYC).", "Our DFT code, r²SCAN single point with band energies (24 atoms, 72 k-points, bands at 4 k-points): 9 s on 16 vCPUs (AMD EPYC).", "Our DFT code, r²SCAN DFPT Γ-point phonons, permittivity and Born charges with their ground state (24 atoms, 45 k-points, further k-points of its own for the field's response): 70 s on 16 vCPUs (AMD EPYC).", "pydefect, finite-size charge corrections, 25 runs: 2 to 8 s each on 4 vCPUs, summing to 76 s.", "Our DFT code, r²SCAN single point, 7 runs (96 atoms, 1 k-point): from 15 s to 69 s on 4 vCPUs (Intel Xeon), summing to 4.8 min.", "Our DFT code, r²SCAN single point with band energies (24 atoms, 72 k-points, bands at 14 k-points): 69 s on 4 vCPUs (Intel Xeon).", "Its runs, timed or not, include those on the perfect crystal, and any on an element, but not those behind its hull of competing phases."]}}